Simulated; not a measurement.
{"formula": "CrTiF6", "space_group": "I4/mmm", "property": "band gap", "method": {"name": "HSE06, without phonons or spin–orbit coupling", "program": "dft", "known_error": "In our tests on 44 magnetic insulators of 3d metals, HSE06 missed the measured gap, mostly an edge of absorption, by 0.7 eV on average, and was usually too wide."}, "notes": ["Whether the gap is direct is judged in the zone of the magnetic cell, which is twice as large as the crystal's primitive cell and folds its bands.", "HSE06 can hold up moments and open a false gap in a compound that is really a metal, as many with one d electron or a mixed valence are.", "The remaining notes are on the crystal's structure and ground state.", "r²SCAN+U can choose the wrong magnetic order, or give one to a crystal that really has none.", "With a U, an order of the d orbitals can distort a crystal far more than it really does."], "caution": "The crystal's structure or ground state is in some doubt; see the notes after the results.", "structure": {"cell": {"a": 5.491, "c": 8.235}, "sites": [["Cr", "2a", 0, 0, 0], ["Ti", "2b", 0, 0, 0.5], ["F", "4e", 0, 0, 0.2755], ["F", "8h", 0.2563, 0.2563, 0]], "relaxed_in": "r²SCAN+U (U = 1 eV on Cr and 1.4 eV on Ti)", "starting_structure": "a guess, made by putting other elements into another crystal's structure, and relaxing or resizing it with learned potentials"}, "values": {"band_gap_eV": 1.74, "gap_type": "indirect", "least_direct_gap_eV": 1.78, "sizes_of_the_largest_moments_within_atomic_spheres_μB": {"Cr": 3.14}}, "ground_state": {"method": "r²SCAN+U", "program": "dft", "energy_above_hull_meV_per_atom": 78, "band_gap_eV": 0.48, "magnetic_order": "antiferromagnetic"}, "notes_on_the_results": {"notes": ["The remaining notes are on the crystal's structure and ground state.", "The crystal's relaxation began in space group Fm-3m with 8 atoms in the primitive cell, and didn't keep that symmetry.", "The crystal lies 78 meV per atom above another structure of this formula, one from our own calculations in space group P-1."]}, "run_times": {"this_property": ["HSE06 single point (16 atoms, 32 k-points, spin-polarised): 19 s on 16 vCPUs (AMD EPYC)."]}}